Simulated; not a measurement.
{"formula": "Ca3Pd2Au2", "space_group": "C2/m", "property": "Mössbauer parameters", "of": {"nucleus": "197Au"}, "method": {"name": "r²SCAN", "program": "dft", "known_error": "Those of linear gold(I) were 11 to 38% too small, and those of square-planar gold(III) up to 1.9 mm/s off, most of all where the measured one is near zero."}, "notes": ["Spin–orbit coupling is left out, which can move the gradients at and beside Au. In our tests it moved some heavy elements' by next to nothing, and Bi's in Bi₂Se₃ by over half.", "The line was fitted to shifts from −1.47 to +2.45 mm/s, so one outside that range may be further off."], "values": {"sites": {"Au": {"isomer_shift_mm_per_s": null, "quadrupole_splitting_mm_per_s": 2.54, "Vzz_1e21_V_per_m2": 24.0, "asymmetry": 0.06, "Vzz_axis": "at 85° to its shortest bond (to Pd)"}}}, "structure": {"cell": {"a": 9.977, "b": 4.22, "c": 7.396, "beta": 92.61}, "sites": [["Ca", "2a", 0, 0, 0], ["Ca", "4i", 0.3674, 0, 0.6419], ["Pd", "4i", 0.0834, 0, 0.6458], ["Au", "4i", 0.3043, 0, 0.133]], "relaxed_in": "r²SCAN", "starting_structure": "a calculated one from the Alexandria database"}, "ground_state": {"method": "r²SCAN", "program": "dft", "energy_above_hull_meV_per_atom": 109, "magnetic_order": "none"}, "notes_on_the_results": {"notes": ["The parameters are for atoms at rest. Velocities are for the γ ray of 77.3 keV. The splitting has the sign of eQVzz, for the ground level's tabulated quadrupole moment Q of +547 mb (Stone, IAEA, INDC(NDS)-0833, 2021).", "At Au the isomer shift comes out as +4.75 mm/s.", "By Löwdin's projections in the DFT code, Au's d orbitals hold 9.72 electrons, and dxy + dx²−y² − (dxz + dyz)/2 − dz² is +0.01, with z along the axis of Vzz. These counts move charge from anions to cations, so they compare only between sites with like neighbours, and to about 0.03 electron. A positive imbalance makes Vzz more positive, but uneven p orbitals, which aren't counted, often outweigh it.", "The isomer shift is against a source in Pt, from the density at the nucleus by a straight line that is fitted to the measured shifts of 12 sites. It misses those by nearly a fifth of their range, so the shift isn't given as a value."]}, "run_times": {"this_property": ["r²SCAN single point with electric field gradients (7 atoms, 2,700 k-points): 32 s on 16 vCPUs (Intel Xeon).", "r²SCAN single point with electric field gradients on a coarser k-mesh as a check (7 atoms, 1,344 k-points): 2.4 min on 4 vCPUs (Intel Xeon).", "r²SCAN single point (7 atoms, 576 k-points): 8 s on 16 vCPUs (AMD EPYC).", "Together these used 20 vCPU-minutes."]}}